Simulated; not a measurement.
{"formula": "PbSnPoSe", "space_group": "R3m", "property": "refractive index and optical absorption", "method": {"name": "r²SCAN+rVV10 by independent particles, moved to HSE06's gap, without excitons, local fields, phonons or spin–orbit coupling", "program": "dft", "known_error": "In our test on PbTe, whose gap spin–orbit coupling nearly closes, this method falsely made it a solar cell of 28% efficiency."}, "notes": ["If p, d or f levels of Pb and Po form a band edge, spin–orbit coupling mixes them, which can brighten a weak or forbidden transition, though not one that parity forbids.", "Coordinates of k are in the reciprocal axes of the conventional cell.", "The remaining notes are on the crystal's structure and ground state.", "Rough estimates, from structures that learned potentials relaxed, put some other structures of this formula higher, and DFT didn't calculate them.", "Nearly all the compounds of Po from which the hull is built are copies of like elements' compounds, so a missing competing phase is likelier than usual.", "Without spin–orbit coupling, the gap in r²SCAN+rVV10 of a compound of Pb, Bi or Po can be far wider than the real one, as it is in PbTe and Bi₂Te₃.", "With spin–orbit coupling a gap in r²SCAN+rVV10 is usually too narrow, so it needn't be nearer the real one than the gap without."], "caution": "Some of these results are doubtful; see the notes after them.", "values": {"refractive_index_at_long_wavelengths": 5.68, "electronic_permittivity": 32.2, "refractive_index_at_589_nm": 5.8, "refractive_index_at_589_nm_by_polarisation": {"across c": 5.65, "along c": 6.13}, "birefringence_at_long_wavelengths": 0.126, "birefringence_at_589_nm": 0.477, "abbe_number": null, "onset_of_direct_absorption_at_1_per_μm_eV": 0.44, "onset_above_band_gap_eV": 0.17, "onset_of_direct_absorption_at_10_per_μm_eV": 1.04, "direct_absorption_at_589_nm_per_μm": 120, "efficiency_of_an_ideal_solar_cell_0.5_μm_thick_by_direct_absorption_percent": 3.8}, "structure": {"cell": {"a": 4.458, "c": 21.976}, "sites": [["Pb", "3a", 0, 0, 0], ["Sn", "3a", 0, 0, 0.4841], ["Po", "3a", 0, 0, 0.2336], ["Se", "3a", 0, 0, 0.7377]], "relaxed_in": "r²SCAN+rVV10", "starting_structure": "a guess, made by putting other elements into another crystal's structure, with its cell estimated from like compounds, by learned potentials and a fit to DFT's volumes"}, "ground_state": {"method": "r²SCAN+rVV10", "program": "dft", "energy_above_hull_meV_per_atom": 36, "magnetic_order": "none"}, "notes_on_the_results": {"notes": ["Spin–orbit coupling takes much of HSE06's gap, so this spectrum, which lacks it, may be far from the real one.", "Every transition is moved up by 0.10 eV, which makes the least direct gap 0.27 eV, as in HSE06. That is also its band gap.", "The transition across r²SCAN+rVV10's least direct gap, at the zone-boundary point k = (0, 0.5, 1), is weak: its Kane energy 2|p|²/m is 0.95 eV, as a mean over polarisations (0.96 across c and 0.94 along c). The first transition at that point whose mean Kane energy is 1 eV or more lies 1.04 eV higher.", "The polarisations' onsets lie close together: their spread, from where one reaches 1 per μm to where all do, is 0.08 eV.", "Up to 7 eV, the mean ε₂, smoothed by 0.1 eV, has a peak of 62 at 2.0 eV.", "Light of 589 nm lies above the direct gap, so the index there is the real part of a complex one, which we haven't tested and which can change fast with the wavelength. The mean index doesn't rise from 656 nm to 486, where it is 7.11 and 3.54, so it has no Abbe number.", "Sunlight (AM1.5G) offers 69.0 mA/cm² above the band gap of 0.27 eV, of which a film 500 nm thick on a mirror, with no reflection at its front, absorbs 66.7. With only the radiative loss of a perfect absorber with that gap, a film's efficiency would be 3.8%.", "Spin–orbit coupling, which is left out, leaves little or no band gap, and may move the onsets too. A solar cell's efficiency could be far from this one.", "The onsets share the error of HSE06's gap. In our tests on 27 semiconductors to which it gave under 1 eV, HSE06 missed the measured gap by 0.2 eV on average."]}, "run_times": {"this_property": ["HSE06 single point with band energies, 3 runs (4 atoms, 108 k-points): from 41 s (bands at 3 k-points) to 58 s (bands at 5 k-points) on 16 vCPUs (Intel Xeon), summing to 2.4 min.", "r²SCAN+rVV10 single point with independent-particle optics, 2 runs (4 atoms, 256 k-points): 30 s (1 k-point for the optics, 7 empty bands) and 26 min (23 empty bands, k·p interpolation between the k-points) on 4 vCPUs (Intel Xeon).", "Together these used 2.4 vCPU-hours."]}}